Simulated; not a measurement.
{"formula": "BaSr3O4", "space_group": "Pm-3m", "property": "electronic permittivity and Born charges", "method": {"name": "HSE06 perturbation theory, with the ions held, on the structure from r²SCAN", "program": "dft", "known_error": "In our tests of HSE06 on 19 crystals without moments, the electronic permittivity was typically 2% from the measured one, and at worst 35% too low."}, "notes": ["The indices and the reflectance, at normal incidence, hold well below the gap and above the vibrations, and the polarisability is by Clausius and Mossotti's relation.", "Tensors have x along a and y in the plane of a and b, and a Born tensor is that of the atom at its site's listed position, with a row for each direction of the field. An element's sites are numbered in the structure's order.", "The structure's stability wasn't tested in HSE06.", "The remaining notes are on the crystal's structure and ground state.", "The gap in r²SCAN is typically 20 to 30% too narrow, by our tests."], "caution": "The crystal's structure or ground state is in some doubt; see the notes after the results.", "structure": {"cell": {"a": 5.272}, "sites": [["Ba", "1a", 0, 0, 0], ["Sr", "3c", 0, 0.5, 0.5], ["O", "1b", 0.5, 0.5, 0.5], ["O", "3d", 0.5, 0, 0]], "relaxed_in": "r²SCAN", "starting_structure": "a calculated one from the Materials Project"}, "values": {"electronic_permittivity": 3.46, "refractive_index": 1.86, "principal_refractive_indices": [1.859, 1.859, 1.859], "birefringence": 0.0, "reflectance_below_the_gap": 0.09, "electronic_polarisability_Å3_per_formula_unit": 15.7, "electronic_permittivity_tensor": [[3.46, 0, 0], [0, 3.46, 0], [0, 0, 3.46]], "born_charges_e": [{"site": "Ba", "mean": 2.66}, {"site": "Sr", "mean": 2.41, "tensor": [[2.36, 0, 0], [0, 2.43, 0], [0, 0, 2.43]]}, {"site": "O1", "mean": -2.39}, {"site": "O2", "mean": -2.5, "tensor": [[-2.86, 0, 0], [0, -2.31, 0], [0, 0, -2.31]]}]}, "ground_state": {"method": "r²SCAN", "program": "dft", "energy_above_hull_meV_per_atom": 43, "magnetic_order": "none"}, "notes_on_the_results": {"notes": ["The remaining notes are on the crystal's structure and ground state.", "Another structure of this formula, one from Alexandria in space group Cmmm, lies 17 meV per atom below the crystal."]}, "run_times": {"this_property": ["HSE06 single point (8 atoms, 32 k-points): 10 s on 16 vCPUs (AMD EPYC).", "HSE06 DFPT permittivity and Born charges with their ground state (8 atoms, 32 k-points, 32-point k-mesh for the field's response in a reduced basis, 6×6×6 k-mesh for the sum of the electric susceptibility, 3×3×3 k-mesh for the exact exchange in that response): 2.3 min on 16 vCPUs (AMD EPYC).", "Together these used 39 vCPU-minutes."]}}